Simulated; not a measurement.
{"formula": "GdV0.375Ga0.625O3", "space_group": "Pnma", "property": "random alloy", "of": {"alloy": "GdV1-xGaxO3", "x": 0.625}, "method": {"name": "r²SCAN+U (U = 1 eV on V) on a special quasirandom cell of 80 atoms, at 0 K and without the entropy of mixing; the gap is HSE06's without spin–orbit coupling, from that cell's highest filled level to its lowest empty one", "program": "The DFT code, and icet 4.0 for the arrangement", "known_error": "In our tests on seven magnetic oxides of Ti or V, HSE06's gap was 0.9 to 2.2 eV wider than the measured one."}, "notes": ["The gap is that of one small arrangement, whose outermost levels may lie on a few atoms, so it can differ in a larger cell.", "r²SCAN+U can choose the wrong magnetic order for an end member, or give one to a crystal that really has none.", "The distances are means over each shared site's 6 nearest atoms."], "caution": "Some of these results are doubtful; see the notes after them.", "structure": {"cell": {"a": 5.595, "b": 7.607, "c": 5.327}, "sites": [["Gd", "4c", 0.0633, 0.25, 0.4833], [{"V": 0.375, "Ga": 0.625}, "4a", 0, 0, 0], ["O", "4c", 0.4695, 0.25, 0.5993], ["O", "8d", 0.1984, 0.5514, 0.699]], "relaxed_in": "r²SCAN+U", "starting_structure": "one between the relaxed GdVO3 and GdGaO3, both begun in the structure of GdVO3, which is a calculated one from the Materials Project"}, "values": {"band_gap_eV": 2.84, "mixing_energy_meV_per_atom": 1.7, "interaction_parameter_eV_per_shared_site": 0.036, "formation_energy_eV_per_atom": -3.103, "net_spin_moment_μB_per_atom": 1.25, "mean_sizes_of_spin_moments_in_atomic_spheres_μB": {"Gd": 6.85, "V": 1.5}, "density_g_per_cm3": 7.85, "volume_Å3_per_atom": 11.34, "volume_above_vegards_law_percent": 0.0, "mean_nearest_neighbour_distances_Å": {"V–O": 2.01, "Ga–O": 1.99}}, "ground_state": {"method": "r²SCAN+U", "program": "dft", "energy_above_hull_meV_per_atom": 18}, "notes_on_the_results": {"notes": ["Those differ slightly, which adds to the error of any difference between the runs, and can by itself fail a check.", "Among measured and predicted phases the hull is of Gd3Ga5O12 (Ia-3d), GdVO3 (Pnma) and Gd3GaO6 (Cmc2_1), and lies 16 meV per atom below the end members in this structure, from which the mixing energy is taken.", "The cell's spins were started in the ferrimagnetic order that was found for GdVO3, with its ions' orbitals filled as in the end members. Another cell, which was started in GdGaO3's order, gave a mixing energy of 3.0 meV per atom, at x = 0.625. No other start was tried, so a lower state may exist, and a real alloy's spins may be disordered. The mixing energy is taken from each end member's own lowest state, which for GdGaO3 is antiferromagnetic.", "Of its spins, 6 of the 6 on V ended against the net moment, and none had turned over.", "The structure is the supercell's average, in GdVO3's symmetry, and the atoms lie up to 0.07 Å from its sites. A learned potential took the relaxation's first steps, and DFT finished it.", "The formation energy is relative to ferromagnetic hcp Gd, α-Ga, V's fitted energy and O₂'s fitted energy."]}, "run_times": {"this_property": ["r²SCAN+U single point, 12 runs (20 atoms, spin-polarised): from 8 s (24 k-points, light settings) to 2.1 min (180 k-points) on 4 vCPUs, summing to 13 min.", "r²SCAN+U single point, 33 runs (spin-polarised, light settings): from 15 s to 1.8 min (both of those: 20 atoms, 90 k-points) on 16 vCPUs, summing to 22 min.", "r²SCAN+U search for the lowest filling of the orbitals, 2 runs (20 atoms, 18 k-points, spin-polarised, light settings): 48 s to 13 min each on 4 vCPUs (Intel Xeon).", "r²SCAN+U relaxation, 2 runs (20 atoms, spin-polarised): 80 s (36 k-points, 9 steps) and 5.1 min (180 k-points, 5 steps) on 4 vCPUs (Intel Xeon).", "r²SCAN+U relaxation (20 atoms, 90 k-points, spin-polarised, 4 steps): 23 s on 16 vCPUs (AMD EPYC).", "r²SCAN+U single point with band energies (20 atoms, 180 k-points, bands at 117 k-points, spin-polarised): 4 s on one H100 GPU.", "r²SCAN+U single point with band energies (20 atoms, 180 k-points, bands at 42 k-points, spin-polarised): 88 s on 4 vCPUs (Intel Xeon Platinum 8488C).", "The learned potential PET-OMat, first guess at the structure, which DFT may not use (20 atoms): 9 s on 4 vCPUs (AMD EPYC).", "r²SCAN single point, 12 runs (20 atoms, spin-polarised): from 22 s (36 k-points, light settings) to 30 s (54 k-points) on 4 vCPUs (Intel Xeon), summing to 5.1 min.", "r²SCAN single point, 12 runs (spin-polarised): from 6 s (40 atoms, 24 k-points, light settings) to 29 s (20 atoms, 200 k-points) on 16 vCPUs, summing to 2.4 min.", "r²SCAN relaxation, 3 runs (20 atoms, 36 k-points, spin-polarised): from 12 s (2 steps) to 22 s (6 steps) on 16 vCPUs (Intel Xeon), summing to 55 s.", "r²SCAN single point with band energies, 2 runs (20 atoms, 200 k-points, spin-polarised): 19 s (bands at 15 k-points) and 57 s (bands at 73 k-points) on 16 vCPUs.", "The learned potential PET-OMat, relaxations of the shaken end members, with the choice of their supercell (80 atoms): 25 s on 4 vCPUs (AMD EPYC).", "icet and the learned potential PET-OMat, search for a special quasirandom structure, and its relaxation to start DFT from (80 atoms): 36 s on 4 vCPUs (AMD EPYC).", "r²SCAN+U relaxation, with its SCF unconverged (80 atoms, 3×3×3 k-mesh, spin-polarised): 57 min on 16 vCPUs (Intel Xeon).", "r²SCAN+U relaxation, unconverged (80 atoms, 3×3×3 k-mesh, spin-polarised, 6 steps): 3.5 h on 32 vCPUs (Intel Xeon).", "r²SCAN+U relaxation, 2 runs (80 atoms, 3×3×3 k-mesh, spin-polarised): 35 min (6 steps) and 55 min (8 steps) on 16 vCPUs (Intel Xeon).", "r²SCAN+U single point (80 atoms, 48 k-points, spin-polarised): 19 min on 32 vCPUs (Intel Xeon).", "r²SCAN+U single point (80 atoms, 48 k-points, spin-polarised): 35 min on 16 vCPUs (AMD EPYC).", "r²SCAN+U relaxation, unconverged (80 atoms, 3×3×3 k-mesh, spin-polarised, 6 steps): 82 min on 16 vCPUs (Intel Xeon).", "r²SCAN+U single point with band energies, 4 runs (80 atoms, 48 k-points, spin-polarised): from 21 min (bands at 37 k-points) to 58 min (bands at 32 k-points) on 16 vCPUs, summing to 2.6 h.", "r²SCAN+U single point with band energies (80 atoms, 48 k-points, bands at 32 k-points, spin-polarised): 60 min on 32 vCPUs (Intel Xeon).", "HSE06 single point with band energies (80 atoms, 8 k-points, bands at 2 k-points, spin-polarised): 12 min on 32 vCPUs (Intel Xeon).", "Together these used 283 vCPU-hours and 4 s of an H100.", "Its runs, timed or not, include those on its pure end members."]}}